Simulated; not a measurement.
{"formula": "CaB2S4", "space_group": "Pbcn", "property": "lattice thermal conductivity", "of": {"temperature_K": 600}, "method": {"name": "the phonons' Boltzmann equation with three-phonon, four-phonon and isotope scattering, and wave-like tunnelling between branches, on forces from r²SCAN", "program": "The DFT code, phono3py 4.13 and FourPhonon 1.3, with our own scripts for the force constants", "known_error": "In our tests near 300 K, some in PBEsol, crystals that were too anharmonic for this method or had imaginary modes came out at 0.3 to 4 times the measured value."}, "notes": ["The crystal is taken as perfectly ordered, and any mixing of its elements on one kind of site, as in a solid solution, would usually lower the conductivity, and greatly if their masses differ widely.", "An element's sites are numbered in the order in which the structure lists them.", "Wavevectors q are in the reciprocal axes of the conventional cell.", "The remaining notes are on the crystal's structure and ground state.", "The gap in r²SCAN is typically 20 to 30% too narrow, by our tests."], "caution": "Some of these results are doubtful; see the notes after them.", "values": {"conductivity_W_per_m_K": null}, "structure": {"cell": {"a": 14.391, "b": 5.374, "c": 7.407}, "sites": [["Ca", "4c", 0, 0.2151, 0.25], ["B", "8d", 0.1949, 0.1617, 0.5906], ["S", "8d", 0.0791, 0.2772, 0.5975], ["S", "8d", 0.1936, 0.1796, 0.0879]], "relaxed_in": "r²SCAN", "starting_structure": "a calculated one from the Open Quantum Materials Database"}, "ground_state": {"method": "r²SCAN", "program": "dft", "energy_above_hull_meV_per_atom": 55, "magnetic_order": "none"}, "notes_on_the_results": {"notes": ["The conductivity isn't settled, since the calculation gives its phonons a mean width of 15.9% of their frequencies, counting none as over 100%, which is too wide for the method, whose limit is 8%. That width may be the method's error, since the crystal has stiff bonds, with phonons up to 1001 cm⁻¹, and where such bonds swing, as in a molecular ion, this method can overstate four-phonon scattering. Without four-phonon scattering, whose calculated rates are unsure once they are so high, the mean width would be 7.0%. The fitted force constants give no imaginary phonon.", "The solution itself came to 0.88 W/(m K), as a mean over directions. That and the figures below may be far off, and count as no values. In our tests, crystals that were too anharmonic mostly came out at 0.4 to 0.9 times their measured conductivities, but CuI at 4 times. The force constants were fitted to the forces in 50 randomly displaced supercells, with Born charges found by perturbation theory with r²SCAN.", "By direction, the solution came to 0.63 W/(m K) along a, 1.60 along b and 0.40 along c.", "The heat capacity is 1.85 MJ/(m³ K). In displacements as large as classical thermal motion's, the cubic forces are 22% of the harmonic ones. The strongest bonds set that figure, which says little of a loosely held atom. Over all the modes, most of which carry little heat, the phonons' widths are on average 15.9% of their frequencies, and would be 7.0% without four-phonon scattering. Four-phonon collisions make 30% of the scattering of those that carry the heat.", "Half of the heat is carried by phonons below 270 cm⁻¹, and nine tenths below 431, in a spectrum that reaches 1001 and whose widest gap runs from 508 to 789. Half is carried by free paths of over 1.4 nm, in modes that hold 5.1% of the heat capacity. Half is carried by phonons that are faster than 2.5 km/s, and half by those that live longer than 0.47 ps. These medians follow whichever modes still carry the heat, so more scattering can raise them. Those figures are of the mean over directions. In the worst one, half of the heat is carried by modes that hold 0.27% of the heat capacity, and the carriers' velocities have a median component that way of 1.9 km/s, and their lifetimes a median of 1.4 ps. In the best, those are 4.8%, 2.6 km/s and 0.43 ps.", "By frequency, in steps of 50 cm⁻¹ from zero, the shares of the heat are 21, 14, 8, 4, 3, 11, 18, 7, 9 and 4%, with 2% above 500. By branch, counted from the lowest at each wavevector, the first 6 carry 8, 6, 6, 6, 2 and 2%, and the other 78 together 70%.", "These are the 8 modes with the largest shares of the heat on this mesh of 189 wavevectors, each with its number of equivalent wavevectors, its frequency, speed and lifetime, and their joint share: branch 3 at q = (0, 0, 1/7), ×2, 28 cm⁻¹, 4.2 km/s, 5.2 ps, 2.1%; branch 4 at q = (0, 1/9, 1/7), ×4, 50 cm⁻¹, 6.1 km/s, 1.1 ps, 1.8%; branch 2 at q = (0, 1/9, 1/7), ×4, 28 cm⁻¹, 3.8 km/s, 2.3 ps, 1.4%; branch 4 at q = (0, 1/9, 0), ×2, 50 cm⁻¹, 6.5 km/s, 1.2 ps, 1.3%; branch 1 at q = (1/3, 0, 1/7), ×4, 25 cm⁻¹, 2.4 km/s, 4.6 ps, 1.3%; branch 2 at q = (0, 0, 1/7), ×2, 13 cm⁻¹, 2.0 km/s, 12 ps, 1.1%; branch 1 at q = (1/3, 1/9, 1/7), ×8, 27 cm⁻¹, 2.3 km/s, 2.3 ps, 1.0%; branch 1 at q = (1/3, 0, 0), ×2, 16 cm⁻¹, 2.0 km/s, 7.2 ps, 0.9%. The modes nearest Γ also stand for the longer waves that the mesh misses, so their shares, and those of the lowest frequencies, depend on the mesh. The four-phonon rates are sampled at random, so the lifetime and share of a mode that is scattered mostly that way can be far off.", "It would be 39% higher without four-phonon scattering, 2% higher with one isotope of each element, and the same by relaxation times, which treat every collision as resisting the flow. Tunnelling between modes gives 39% of it, or 0.34 W/(m K), which is left out of the shares of the heat above. Our own correction for the longest sound waves, which phono3py's mesh samples poorly, gives 4% of the conductivity. In grains of 100 nm, whose walls scatter every phonon, it is 0.86 W/(m K), or 98% as much. That includes 0.34 W/(m K) of tunnelling, which was calculated again with the walls' scattering added to the modes' widths. Of the heat in those grains, tunnelling aside, half is carried below 273 cm⁻¹ and nine tenths below 431, and the lowest three branches carry 20%. With tunnelling, the conductivity within such a grain is 0.63 W/(m K) along a, 1.58 along b and 0.38 along c. Tunnelling isn't calculated again for the mean values without four-phonon scattering and with one isotope of each element, but is held at 0.34 W/(m K).", "By the fitted force constants, the lowest optical mode at Γ is 36 cm⁻¹, moving the atoms mostly along b, with 84% of its kinetic energy on S (46% on S2 and 38% on S1) and 15% on B; and the lowest mode of the waves that double the cell, at q = (1/2, 0, 0), is 23 cm⁻¹, moving the atoms mostly along c, with 68% of its kinetic energy on S (37% on S1 and 31% on S2) and 23% on Ca. Under 40 cm⁻¹ the fit can be off by tens of cm⁻¹, and can hide a weak instability. A mode can be low because its atoms are heavy, so these shares needn't show which atom is held most loosely.", "At 600 K its phonons are strongly damped. Heat then also shifts their frequencies, which is left out, and can change the value by a third or more. The widths and the four-phonon share may be too high, and the conductivity too low, since the crystal has stiff bonds, with phonons up to 1001 cm⁻¹, and where such bonds swing, as in a molecular ion, this method can overstate four-phonon scattering.", "A separate calculation of its harmonic spectrum, by frozen waves, found no imaginary mode at its own wavevectors.", "The remaining notes are on the crystal's structure and ground state.", "Another structure of this formula, one built by analogy with a form of CaGa₂S₄, in space group Cccm, lies 55 meV per atom below the crystal."]}, "run_times": {"this_property": ["Drawing of randomly displaced supercells: 3 s on 4 vCPUs (AMD EPYC).", "r²SCAN single point, 54 runs: from 6 s (112 atoms, 2 k-points) to 2.4 min (140 atoms, 12 k-points) on 16 vCPUs, summing to 25 min.", "r²SCAN DFPT permittivity and Born charges with their ground state (28 atoms, 30 k-points, further k-points of its own for the field's response): 27 s on 16 vCPUs (Intel Xeon).", "phono3py and FourPhonon, phonon Boltzmann transport with three-phonon scattering and randomly sampled four-phonon processes, after a fit of force constants to given forces (28 atoms, 189 three-phonon q-points): 6.1 min on 16 vCPUs (AMD EPYC).", "Together these used 8.3 vCPU-hours."]}}